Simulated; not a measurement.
{"formula": "SrCaCdF6", "space_group": "P-31c", "property": "refractive index and optical absorption", "method": {"name": "r²SCAN by independent particles, moved to HSE06's gap, without excitons, local fields, phonons or spin–orbit coupling", "program": "dft", "known_error": "In our tests on 54 crystals with direct gaps over 1.2 eV, it missed the refractive index measured below the gap by 3% on average, while Abbe numbers were about a quarter too high, and absorption near the edge was often only half the measured."}, "notes": ["The onsets rest on HSE06's gap, which is too narrow in such halides, and leave out excitons, which lower a real edge and so take back part of that error. In our tests on five, that gap lay from 1.5 eV under the measured edge of absorption to 0.3 above it.", "The remaining notes are on the crystal's structure and ground state.", "The gap of a halide in r²SCAN is typically 25 to 35% too narrow, by our tests."], "values": {"refractive_index_at_long_wavelengths": 1.44, "electronic_permittivity": 2.07, "refractive_index_at_589_nm": 1.45, "refractive_index_at_589_nm_by_polarisation": {"across c": 1.46, "along c": 1.43}, "birefringence_at_long_wavelengths": 0.022, "birefringence_at_589_nm": 0.022, "abbe_number": 87, "onset_of_direct_absorption_at_1_per_μm_eV": 7.68, "onset_above_band_gap_eV": 0.51, "onset_of_direct_absorption_at_10_per_μm_eV": 8.23, "direct_absorption_at_589_nm_per_μm": 0, "efficiency_of_an_ideal_solar_cell_0.5_μm_thick_by_direct_absorption_percent": 0.0}, "structure": {"cell": {"a": 5.878, "c": 10.068}, "sites": [["Sr", "2b", 0, 0, 0], ["Ca", "2c", "1/3", "2/3", 0.25], ["Cd", "2d", "2/3", "1/3", 0.25], ["F", "12i", 0.0023, 0.3451, 0.6359]], "relaxed_in": "r²SCAN", "starting_structure": "a calculated one from the Alexandria database"}, "ground_state": {"method": "r²SCAN", "program": "dft", "energy_above_hull_meV_per_atom": 99, "magnetic_order": "none"}, "notes_on_the_results": {"notes": ["Every transition is moved up by 1.39 eV, which makes the least direct gap 7.17 eV, as in HSE06. That is also its band gap.", "The transition across r²SCAN's least direct gap, at Γ, is weak: its Kane energy 2|p|²/m is 0.01 eV, as a mean over polarisations (0.02 across c and 0.00 along c). That is summed over the 2 transitions within about 0.03 eV of the lowest. The first transition at that point whose mean Kane energy is 1 eV or more lies 0.49 eV higher.", "Direct absorption that is under 1 per μm, but can still matter in a thick piece, begins at the least direct gap of 7.17 eV.", "Some polarisation reaches 1 per μm at 7.66 eV, and at 7.83 eV all of them do, a spread of 0.17 eV. By axis, it is first reached at 7.83 eV across c and 7.66 eV along c.", "Up to 14 eV, the mean ε₂, smoothed by 0.1 eV, has peaks of 1.2 at 9.7 eV, 0.95 at 10.6 eV and 2.1 at 12.0 eV."]}, "run_times": {"this_property": ["HSE06 single point with band energies (18 atoms, 32 k-points, bands at 2 k-points): 44 s on 16 vCPUs (Intel Xeon).", "r²SCAN single point with independent-particle optics (18 atoms, 75 k-points, 168 bands, k·p interpolation between the k-points): 3.0 min on 4 vCPUs (Intel Xeon).", "r²SCAN single point with independent-particle optics (18 atoms, 75 k-points, 1 k-point for the optics, 61 empty bands): 34 s on 4 vCPUs (Intel Xeon).", "Together these used 26 vCPU-minutes."]}}